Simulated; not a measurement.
{"formula": "Co3InSnS2", "space_group": "R-3m", "property": "plasma frequency and Fermi velocity", "method": {"name": "r²SCAN", "program": "The DFT code and BoltzTraP2 26.3.1", "known_error": "In our tests on 28 metals, its plasma frequencies missed the measured ones by 13% in the median and were mostly too high, most of all in the magnets Fe and FeSn, at 1.7 and 2.6 times the measured."}, "notes": ["BoltzTraP2 interpolated the bands from 489 irreducible k-points. The sums over the Fermi surface are at 300 K, without spin–orbit coupling. The plasma frequency is Drude's, unscreened. All electrons are taken to have one mean free path λ, which isn't calculated. Correlations that make electrons heavier are left out.", "The remaining notes are on the crystal's structure and ground state.", "A crystal with this formula and space group has been made, but this one began from another, predicted structure, and needn't have the same arrangement of atoms.", "r²SCAN puts the magnetic metals Cr, Fe and Co too low in energy beside many of their compounds, so this crystal's energy above the hull may be too high."], "caution": "Some of these results are doubtful; see the notes after them.", "values": {"plasma_frequency_eV": 1.0, "rms_fermi_velocity_1e5_m_per_s": 2.07, "resistivity_times_mean_free_path_1e-16_ohm_m2": 159, "lowest_plasma_frequency_eV": 0.97, "highest_plasma_frequency_eV": 1.01, "resistivity_times_mean_free_path_along_best_axis_1e-16_ohm_m2": 143, "resistivity_times_mean_free_path_along_worst_axis_1e-16_ohm_m2": 169}, "structure": {"cell": {"a": 5.336, "c": 13.134}, "sites": [["Co", "9d", 0.5, 0, 0.5], ["In", "3b", 0, 0, 0.5], ["Sn", "3a", 0, 0, 0], ["S", "6c", 0, 0, 0.2787]], "relaxed_in": "r²SCAN", "starting_structure": "a calculated one from the Open Quantum Materials Database"}, "ground_state": {"method": "r²SCAN", "program": "dft", "energy_above_hull_meV_per_atom": 62, "magnetic_order": "none"}, "notes_on_the_results": {"notes": ["The plasma frequency is 1.01 eV in the ab plane and 0.97 along c, with a root mean square of 1.00. On their own k-mesh, these sums have 0.14 states per eV and atom at the Fermi level.", "The resistivity times λ is 169 × 10⁻¹⁶ Ω m² in the ab plane and 143 along c, with a harmonic mean of 159.", "In this method it has few carriers, whose number rests on a slight overlap of the bands, so these figures are only rough.", "The remaining notes are on the crystal's structure and ground state.", "Another structure of this formula, one from the Materials Project in space group R-3m too but with its atoms arranged differently, lies 28 meV per atom below the crystal."]}, "run_times": {"this_property": ["r²SCAN single point with band energies, 2 runs (7 atoms, 432 k-points): 10 s (bands at 85 k-points) and 17 s (bands at 189 k-points) on 4 vCPUs (AMD EPYC).", "r²SCAN single point with band energies, 3 runs (7 atoms, 432 k-points): from 9 s (bands at 489 k-points) to 14 s (bands at 320 k-points) on 16 vCPUs (AMD EPYC), summing to 33 s.", "BoltzTraP2, band interpolation and Boltzmann transport, 3 runs (7 atoms, 5 bands): from 4 s (85 irreducible k-points) to 4 s (489 irreducible k-points) on 4 vCPUs (AMD EPYC), summing to 12 s.", "Together these used 11 vCPU-minutes."]}}